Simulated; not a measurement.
{"formula": "Hf3ZrO8", "space_group": "P1", "property": "point defect", "of": {"defect": "Zr on Hf's site", "site": ["Hf", "1a", 0, 0, 0]}, "method": {"name": "r²SCAN supercell at one k-point, searched from several starting structures in PBEsol, corrected for its size, and set against HSE06's band edges", "program": "VASP 6.6.1, with our DFT code for the band edges and the permittivity, and pydefect 0.10.1 for the correction", "known_error": "This sort of defect wasn't checked systematically, but donors' levels deeper than 0.1 eV were 0.4 eV from measured ones on average, and anion vacancies' 0.6 eV; formation energies were 0.5 eV off for Schottky and Frenkel pairs, nearly all in halides, and a like calculation of neutral oxygen vacancies was 0.8 eV off."}, "notes": ["Where Zr has a partly filled d or f shell, its levels are less sure, since r²SCAN misplaces such a shell.", "O₂ is taken as no richer than at 1000 K and 1 bar, and all else is at 0 K.", "The remaining notes are on the crystal's structure and ground state.", "The gap in r²SCAN is typically 20 to 30% too narrow, by our tests."], "caution": "Some of these results are doubtful; see the notes after them.", "values": {"host_band_gap_eV": 5.78, "stable_charges": [0], "further_charges_may_be_stable": true, "transition_levels": [], "formation_energy_with_fermi_level_at_valence_band_top_eV": {"0": 0.17, "-1": 6.0, "-2": 12.0}, "formation_energy_with_fermi_level_in_mid_gap_eV": 0.17, "growth_for_these_energies": {"favours_the_defect": "most", "chemical_potentials_from_elements_at_0_K_eV": {"Zr": -0.4, "Hf": -0.57}, "in_equilibrium_with": ["the phases into which the crystal would decompose, in its place", "solid ZrO₂ from the Materials Project"]}}, "structure": {"cell": {"a": 5.041, "b": 5.069, "c": 5.256, "alpha": 90.09, "beta": 90.01, "gamma": 90.15}, "sites": [["Hf", "1a", 0, 0, 0], ["Hf", "1a", 0, 0.5007, 0.4353], ["Hf", "1a", 0.5346, 0.5004, 0.9356], ["Zr", "1a", 0.5329, 0.0008, 0.4989], ["O", "1a", 0.1954, 0.1417, 0.3358], ["O", "1a", 0.2008, 0.6429, 0.1035], ["O", "1a", 0.3369, 0.1406, 0.8374], ["O", "1a", 0.3373, 0.6371, 0.6027], ["O", "1a", 0.7301, 0.2514, 0.1981], ["O", "1a", 0.7312, 0.7498, 0.2353], ["O", "1a", 0.8069, 0.2504, 0.7001], ["O", "1a", 0.8076, 0.7491, 0.7367]], "relaxed_in": "r²SCAN", "starting_structure": "an ordered model of a disordered alloy, made by putting other elements into a structure from the Materials Project or the Crystallography Open Database and relaxing it with the learned potential PET-OMat"}, "ground_state": {"method": "r²SCAN", "program": "our DFT code", "energy_above_hull_meV_per_atom": 20, "magnetic_order": "none"}, "repeats": [{"of": "the study of a defect", "report": ["With r²SCAN, our DFT code recomputed the charge states that are stable or nearly so, on VASP's structures, with its own PAW files and elemental energies. The conditions of growth, the permittivity and HSE06's shift of the band edges weren't recomputed. Our DFT code's orbitals weren't examined, so VASP's runs decide which states count, and which of them move with a band edge. VASP's values are in brackets. Counting from the valence-band top, it has (+2/+1) unsettled at 0.44 eV (unsettled at 0.37 eV); (+1/0) at 0.51 eV (0.49 eV). The defect's formation energy in mid-gap is −0.01 eV (0.17 eV), and its emission peaks at 4.26 eV (4.26 eV). The band is 0.62 eV wide (0.62 eV) at 300 K, but that keeps the phonons' energy from VASP's forces. The light is that of the transition that was picked from VASP's levels, and its relaxation is 1.01 eV (1.02 eV).", "VASP finds no acceptor level, and the states that our DFT code repeated give none.", "The light's figures are only for information in both codes.", "The repeat doesn't remove any doubt that the notes give."], "run_times": {"this_calculation": ["Our DFT code, r²SCAN single point, 6 runs (96 atoms, 1 k-point): from 28 s to 56 s (spin-polarised, charged cell) on 4 vCPUs (AMD EPYC), summing to 3.5 min.", "pydefect, finite-size charge corrections, 4 runs: 2 to 3 s each on 4 vCPUs (AMD EPYC), summing to 11 s.", "Our DFT code, r²SCAN single point with band energies, 2 runs (12 atoms, 128 k-points): 20 s (bands at 26 k-points) and 24 s (bands at 18 k-points) on 4 vCPUs (AMD EPYC).", "Together these used 18 vCPU-minutes."]}}], "notes_on_the_results": {"notes": ["Charges from +2 to −2 were calculated, in a supercell of 96 atoms whose images lie 10.5 Å apart. There, at one mean-value k-point, away from Γ, VASP relaxed 17 defect structures with PBEsol, and then, with r²SCAN, the best at each charge that the defect held. A relaxation stops, often at its first step in the second functional, once it is predicted to gain under 4 meV more in the first or 8 meV in the second, and that gain is counted. One that runs out of steps may have up to 50 meV left. The size correction (after Kumagai and Oba) uses a static permittivity of 20 to 25 by axis. Of three sites it is on the one that is lowest at a charge of 0, by 0.00 and 0.00 eV in PBEsol. Its other charges were started only there, and on another site its levels may differ.", "Aligned by the mean electrostatic potential, HSE06's valence-band top lies 0.72 eV below r²SCAN's, and its conduction-band bottom 0.43 eV above r²SCAN's, whose gap is 4.63 eV with the supercell's settings. These values leave out spin–orbit coupling, which narrows the ground state's gap by 0.03 eV. Unless it is said below, a deep level stays put while those edges move, so its depth changes by that edge's shift.", "The charges' crossing (+2/0) lies 0.43 eV above the valence-band top. No negative state was found to be stable in the gap (though the crossing (0/−1) lies only 0.05 eV inside the conduction band).", "At a charge of 0, it has 7 O at 2.03 to 2.27 Å, where Hf had 7 O at 2.03 to 2.25 Å. At a charge of +2, it has 7 O at 2.01 to 2.29 Å, where Hf had 7 O at 2.03 to 2.25 Å, and lies 0.3 Å off the site, and one O atom has moved 0.9 Å off its site. At a charge of +1 the defect has the localised hole. 64% of its orbital is on one O, with 17% in all on two more O nearby. The first O's 2 bonds to Zr, of 2.04 to 2.16 Å, lengthen by 0.11 Å, and its bond to Hf, of 2.12 Å, lengthens by 0.09 Å.", "These energies put the crystal 20 meV per atom above its competing phases of other formulas, which is within the functional's error, so it is taken as level with them, which narrows the chemical potentials' range or fixes them.", "The following capture's numbers are only for information, and aren't settled, since the energy of one of its two charges isn't. At a charge of +1 the defect can capture an electron from the conduction-band bottom, which frees 5.29 eV. The atoms then move, by 2.4 amu^½ Å in mass-weighted distance, and give 1.02 eV to phonons, so the emission peaks at 4.26 eV. Of that relaxation, 0.30 eV is the correction for the cell's size, mostly for the ions' polarisation beyond it. The motion and its forces are only those within the cell. By the forces that set off that motion, the phonons' mean energy is 52 meV, and so the Huang–Rhys factor is 20. That makes the band 0.55 eV wide at half its height in the cold, and 0.62 eV at 300 K. The two states' parabolas cross 4.4 eV up, which is the classical barrier to capture without light. Any error in HSE06's gap passes into these energies.", "A hole traps itself beside it by 0.49 eV, and in the perfect crystal by 0.54 eV, so the defect hardly binds it, and the energy and levels at a charge of +1 aren't counted. Whether a charge more positive than 0 is stable isn't known, since that turns on an energy that this method can't give.", "These numbers aren't settled, and are only for information. With the Fermi level at the valence-band top, the formation energy came out at −0.70 eV at a charge of +2 and −0.32 eV at +1. A localised carrier's energy is from an orbital of the distorted cell without it, and moves with its band edge from r²SCAN to HSE06. Counted from the valence-band top, the runs put the level (+2/+1) at 0.37 eV and the level (+1/0) at 0.49 eV.", "At a charge of −1 and −2, where it isn't stable, the last carriers may be the band's own, which only so small a cell holds near the defect. An electron that might trap itself beside it wasn't sought. This Zr has no valence electron left to give once the defect's charge is 0, so at +2 the further holes are on the host's atoms, some of which may have formed a new bond. Only the nearest neighbours are listed, so longer bonds may be left out. HSE06 often makes so wide a gap too narrow, by a few tenths of an eV or, in the widest, by over 2 eV, so levels may lie further from one edge or both than is given, and one just inside the true gap may be missed. The edges' error also passes into the formation energies of charged states, and of those with a shallow or localised carrier."]}, "run_times": {"this_property": ["Our DFT code, r²SCAN single point (12 atoms, 90 k-points): 11 s on 4 vCPUs (AMD EPYC).", "Our DFT code, HSE06 single point with band energies (12 atoms, 36 k-points, bands at 2 k-points): 37 s on 16 vCPUs (AMD EPYC).", "Our DFT code, r²SCAN single point with band energies (12 atoms, 128 k-points, bands at 4 k-points): 13 s on 4 vCPUs (AMD EPYC).", "Our DFT code, r²SCAN DFPT Γ-point phonons, permittivity and Born charges with their ground state (12 atoms, 90 k-points, 90-point k-mesh for the density and further k-points of its own for the field's response): 76 s on 16 vCPUs (Intel Xeon).", "pydefect, finite-size charge corrections, 22 runs: 2 to 5 s each on 4 vCPUs (AMD EPYC), summing to 64 s.", "Its runs, timed or not, include those on the perfect crystal, and any on an element, but not those behind its hull of competing phases."]}}